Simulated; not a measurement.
{"formula": "EuS", "space_group": "Fm-3m", "property": "the electronic and static permittivities, Born charges and optical vibrations at Γ", "method": {"name": "the dielectric response, starting from the crystal as relaxed in HSE06", "program": "our DFT code", "run_in": "HSE06", "as_run": ["Our DFT code calculated the response to a field and the vibrations at Γ by perturbation theory in HSE06, for the relaxed crystal, in its magnetic order."], "by_quantity": ["birefringence: HSE06, of the electrons alone, at long wavelengths; in size", "refractive index: HSE06, of the electrons alone, at long wavelengths"], "in_general": "Perturbation theory gives the electronic permittivity and, except in most magnets, the Born charges. Where it can't take the ground state's functional, another stands in. Harmonic vibrations give the ions' part. Against measurements, r²SCAN's electronic permittivity was typically 5% off (HSE06's 2%), at worst 31% high or 66% low, and the top frequency 3%. Across 120 crystals, r²SCAN's static permittivity was typically 4% off below 20, and 21% above. Our DFT code gives the electrons' response and force constants. A repeat uses VASP. Our own scripts take slopes where runs give only forces or Berry phases, impose symmetry and sum rules, find the modes, and apply Gonze and Lee's formulas.", "caveats": ["In our test on EuS, HSE06's electronic permittivity was about two fifths above the measured one."]}, "notes": ["In our test on EuS, HSE06's electronic permittivity was about two fifths above the measured one."], "values": {"electronic_permittivity": 5.97, "static_permittivity": 13.9, "refractive_index": 2.443, "birefringence": 0, "lowest_optical_vibration_at_Γ_in_cm⁻¹": 169, "highest_vibration_at_Γ_without_the_longitudinal_shift_in_cm⁻¹": 169, "highest_vibration_at_Γ_with_the_longitudinal_shift_in_cm⁻¹": 257}, "structure": {"cell": {"a": 5.974}, "sites": [["Eu", "4a", 0, 0, 0], ["S", "4b", 0.5, 0.5, 0.5]], "relaxed_in": "HSE06", "starting_structure": "a measured one from the Crystallography Open Database"}, "notes_on_the_results": {"notes": ["Our DFT code calculated the response to a field and the vibrations at Γ by perturbation theory in HSE06, for the relaxed crystal, in its magnetic order.", "Electronic permittivity ε∞, with the ions held: 5.97. Well below the gap and above the vibrations, the mean gives a refractive index of 2.443.", "Born charges in e, as means over directions: Eu +2.54, S −2.54.", "Static permittivity, with the ions free and the cell held: 13.9. The ions' part comes from the vibration at 169 cm⁻¹, whose kinetic energy is 83% S and 17% Eu.", "Optical vibrations at Γ, without the longitudinal shift, in cm⁻¹: 169* (×3). Those marked * are infrared-active. With the field that a long polar wave brings, the highest frequency in any direction is 257 cm⁻¹."]}, "run_times": {"this_calculation": ["Our DFT code, HSE06 DFPT Γ-point phonons with their ground state (2 atoms, 9×9×9 k-mesh, spin-polarised): 2.0 min on 32 vCPUs (AMD EPYC).", "Our DFT code, HSE06 single point (2 atoms, 5×5×5 k-mesh, spin-polarised): 20 s on 16 vCPUs (Intel Xeon).", "Our DFT code, HSE06 DFPT permittivity and Born charges with their ground state (2 atoms, 5×5×5 k-mesh, 8×8×8 k-mesh for the field's response in a reduced basis, 3×3×3 k-mesh for the exact exchange in that response, spin-polarised): 3.0 min on 16 vCPUs (Intel Xeon).", "Together these used 2.0 vCPU-hours."]}}